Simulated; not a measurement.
{"formula": "Sr2GaTiO6", "space_group": "Fm-3m", "property": "magnetic ordering temperature, exchange couplings and magnons", "method": {"name": "r²SCAN linear response, with a classical Monte Carlo", "program": "The DFT code and UppASD 6.0.2"}, "notes": ["These values belong to the calculated collinear order, which may well not be the real one, and another order would have others.", "The spins are turned slightly, with all the electrons free to relax, and the energy is mapped on E = −Σ J e·e over pairs of unit vectors, so a positive J favours parallel spins.", "The Curie–Weiss temperature is much rougher than an ordering temperature, and can have the wrong sign where couplings compete.", "A coupling's neighbours are the number of such pairs that an atom of its first site has, on average.", "The remaining notes are on the crystal's structure and ground state.", "r²SCAN can give a metal moments that are too large, or that the real one lacks, and can choose the wrong order."], "caution": "Some of these results are doubtful; see the notes after them.", "structure": {"cell": {"a": 7.812}, "sites": [["Sr", "8c", 0.25, 0.25, 0.25], ["Ga", "4a", 0, 0, 0], ["Ti", "4b", 0.5, 0.5, 0.5], ["O", "24e", 0.2511, 0, 0]], "relaxed_in": "r²SCAN", "starting_structure": "a calculated one from the Alexandria database"}, "values": {"curie_temperature_K": 118, "mean_field_temperature_K": 170, "curie_weiss_temperature_K": 170, "model_keeps_the_order": true, "magnon_bandwidth_meV": 858, "mean_spins_with_what_they_induce_μB": {"O": 0.16}, "chief_couplings": [{"pair": "O–O", "distance_Å": 2.75, "neighbours": 4, "J_meV": 5.04}, {"pair": "O–O", "distance_Å": 2.77, "neighbours": 4, "J_meV": 4.1}, {"pair": "O–O", "distance_Å": 3.89, "neighbours": 1, "J_meV": 2.62}, {"pair": "O–O", "distance_Å": 3.91, "neighbours": 4, "J_meV": 2.09}, {"pair": "O–O", "distance_Å": 3.92, "neighbours": 1, "J_meV": 3.84}, {"pair": "O–O", "distance_Å": 4.78, "neighbours": 16, "J_meV": -1.15}, {"pair": "O–O", "distance_Å": 5.52, "neighbours": 8, "J_meV": 1.8}, {"pair": "O–O", "distance_Å": 5.52, "neighbours": 4, "J_meV": 0.29}]}, "ground_state": {"method": "r²SCAN", "program": "dft", "energy_above_hull_meV_per_atom": 69, "magnetic_order": "ferromagnetic", "kind_of_order_is_decided_in_this_method": false}, "notes_on_the_results": {"notes": ["No d or f shell in it has a moment of over 0.25 μB, so the model takes the atoms with the largest moments for its spins. Such moments needn't act as rigid spins, so its temperatures may be far off.", "An oxide or a halide without a gap is often a false metal, whose couplings can be far from the real crystal's.", "In this calculation it is a metal.", "All of one atom's couplings add up to: O +44.0 meV. The model fades them out between 12 and 24 Å, and each sum is of the faded ones, though the chief couplings are given whole.", "In the model this order is stable against every small turn, so no spiral, canting or other order lies lower.", "Moments this small change their size as they turn, which the model leaves out, so the temperatures may be wrong by a factor of two or more. Couplings that oppose this order cancel 44% of those that favour it. The Monte Carlo's figure is sensitive to errors in that share.", "The magnons are from linear spin-wave theory without anisotropy, and the stiffness D of ħω = Dq² is 458 meV Å². That is an exchange stiffness A of 1.5 pJ/m. But the long waves depend too much on distant couplings for that to be given as a value. The higher magnons would be broadened by the electrons' spin flips. The model holds these small moments at a fixed size, so its magnons may be far off.", "The response is on a k-mesh of 729 points, with a smearing of 0.1 eV.", "A metal's distant couplings converge slowly. In our test on 142 metals of up to 16 atoms, by the force theorem, a k-mesh 1.5 times as fine, with the couplings faded out by 36 Å, changed the mean-field temperature by a median 1%. It changed those stiffnesses and magnon speeds that we would give as values by a median 3%, and one in ten by over 14%, and it reversed the order's stability against small turns in 9 of the metals.", "The remaining notes are on the crystal's structure and ground state.", "The magnetic order is undecided, since the lowest states are too close to rank with confidence.", "The crystal's carriers and moments are those of holes in its anions' p bands. A functional without exact exchange spreads such holes too far, and so can a hybrid on the same symmetric structure. A real crystal would probably trap them, on single anions or in bonds between two, and not be a magnetic metal."]}, "run_times": {"this_property": ["r²SCAN single point (10 atoms, 5×5×5 k-mesh, spin-polarised, light settings): 10 s on 4 vCPUs (Intel Xeon).", "r²SCAN single point with exchange couplings (10 atoms, 9×9×9 k-mesh, spin-polarised): 11 min on 4 vCPUs (Intel Xeon).", "UppASD, classical Heisenberg Monte Carlo temperature scan with the model's ground state and spin waves (6 spins and 8,796 couplings per cell, supercells of some thousands of spins): 7.3 min on 4 vCPUs (AMD EPYC).", "Together these used 73 vCPU-minutes."]}}